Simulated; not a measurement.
{"formula": "BaV2O5(SeO3)", "space_group": "Pnma", "property": "the gap and the moments in HISS, a hybrid with two range separations", "method": {"name": "a middle-range hybrid, starting from the crystal as relaxed in r²SCAN", "program": "dft", "run_in": "HISS", "in_general": "HISS has exact exchange only at middle range (Lucero et al., 2012). Spin–orbit coupling and zero-point motion are left out. Allowing for those, in our tests it usually beat HSE06 in main-group semiconductors above 1.5 eV (tetrahedral ones mostly within 0.3), copper and silver halides, and wide-gap ionic crystals, though there it stays too narrow. Narrower gaps were too wide, and transition-metal oxides' by up to 3 eV. The DFT code gives the levels and the moments, and our own scripts find the band edges among them.", "caveats": ["The authors of HISS fitted its three parameters partly to the band gaps of a small set of solids, and this crystal may have been among them."]}, "notes": ["The DFT code calculated the crystal as relaxed in r²SCAN, with no atom moved, in HISS, which has exact exchange only at middle range, on PBE: at most 36%, where two electrons are 0.8 Å apart, and none where they meet or are far apart."], "structure": {"cell": {"a": 14.051, "b": 5.366, "c": 9.02}, "sites": [["Ba", "4c", 0.0784, 0.25, 0.199], ["V", "4c", 0.2868, 0.25, 0.4404], ["V", "4c", 0.3391, 0.25, 0.0313], ["Se", "4c", 0.1021, 0.25, 0.7798], ["O", "4c", 0.2754, 0.25, 0.1878], ["O", "4c", 0.3043, 0.25, 0.614], ["O", "4c", 0.451, 0.25, 0.079], ["O", "4c", 0.4851, 0.25, 0.7373], ["O", "8d", 0.112, 0.0041, 0.9061], ["O", "8d", 0.1932, 0.0133, 0.4226]], "relaxed_in": "r²SCAN", "starting_structure": "a measured one from the Crystallography Open Database"}, "values": {"band_gap_by_HISS_in_eV": 3.88, "excess_of_the_least_direct_gap_over_the_band_gap_by_HISS_in_eV": 0.06}, "notes_on_the_results": {"notes": ["Band gap (HISS): 3.88 eV, indirect, from the zone-boundary point k = (0, 0.5, 0.5) to Γ. The least direct gap is 3.95 eV, at Γ. r²SCAN's own gap is 2.13 eV, and its least direct gap is 2.20 eV. Here k is in the reciprocal axes of the conventional cell."]}, "run_times": {"this_calculation": ["HISS single point with band energies (48 atoms, 20 k-points, bands at 6 k-points): 8.2 min on 32 vCPUs (AMD EPYC)."]}}